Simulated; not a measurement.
{"formula": "BaIn2ZrCl8", "space_group": "P2/m", "property": "refractive index and optical absorption", "method": {"name": "r²SCAN+rVV10 by independent particles, moved to HSE06's gap, without excitons, local fields, phonons or spin–orbit coupling", "program": "dft", "known_error": "In our tests on 54 crystals with direct gaps over 1.2 eV, it missed the refractive index measured below the gap by 3% on average, while Abbe numbers were about a quarter too high, and absorption near the edge was often only half the measured."}, "notes": ["Local fields would lower the index and the absorption most for light polarised perpendicular to its layers. In our tests on four layered semiconductors, that index less the one within the layers was 0.2 to 0.6 too high, so a large birefringence may be half the real one, and a small one many times too small or of the wrong sign.", "The onsets share the error of HSE06's gap. In our tests on 31 oxides and halides of Zn, Cd, Ga, In, Ge, Sn or Sb, HSE06's gap was nearly always narrower than the measured one, by 0.55 eV on average.", "Coordinates of k are in the reciprocal axes of the conventional cell.", "The remaining notes are on the crystal's structure and ground state.", "The gap of a halide in r²SCAN+rVV10 is typically 25 to 35% too narrow, by our tests."], "caution": "The crystal's structure or ground state is in some doubt; see the notes after the results.", "structure": {"cell": {"a": 5.812, "b": 8.877, "c": 7.47, "beta": 105.37}, "sites": [["Ba", "1a", 0, 0, 0], ["In", "2l", 0.5, 0.2535, 0.5], ["Zr", "1b", 0, 0.5, 0], ["Cl", "2m", 0.5128, 0, 0.2468], ["Cl", "2n", 0.4116, 0.5, 0.1839], ["Cl", "4o", 0.0657, 0.2962, 0.7854]], "relaxed_in": "r²SCAN+rVV10", "starting_structure": "a calculated one from the Alexandria database"}, "values": {"refractive_index_at_long_wavelengths": 1.98, "electronic_permittivity": 3.92, "refractive_index_at_589_nm": 2.11, "refractive_index_at_589_nm_by_polarisation": {"at 27° from a": 1.96, "along b": 2.07, "at 43° from c": 2.29}, "birefringence_at_long_wavelengths": 0.2, "birefringence_at_589_nm": 0.329, "abbe_number": 7.3, "onset_of_direct_absorption_at_1_per_μm_eV": 2.94, "onset_above_band_gap_eV": 0.29, "onset_of_direct_absorption_at_10_per_μm_eV": 3.02, "direct_absorption_at_589_nm_per_μm": 0, "efficiency_of_an_ideal_solar_cell_0.5_μm_thick_by_direct_absorption_percent": 5.1}, "ground_state": {"method": "r²SCAN+rVV10", "program": "dft", "energy_above_hull_meV_per_atom": 92, "magnetic_order": "none"}, "notes_on_the_results": {"notes": ["Every transition is moved up by 0.63 eV, which makes the least direct gap 2.83 eV, as in HSE06. The band gap in HSE06 is 2.65 eV, and without phonons nothing is absorbed between the two.", "The transition across r²SCAN+rVV10's least direct gap, at a point near k = (0.14, 0, −0.19), is weak: its Kane energy 2|p|²/m is 0.01 eV, as a mean over polarisations. The first transition at that point whose mean Kane energy is 1 eV or more lies 0.23 eV higher.", "The polarisations' onsets lie close together: their spread, from where one reaches 1 per μm to where all do, is 0.08 eV.", "Up to 10 eV, the mean ε₂, smoothed by 0.1 eV, has peaks of 4.1 at 3.2 eV, 4.2 at 5.6 eV, 4.2 at 6.7 eV and 3.7 at 7.6 eV.", "Sunlight (AM1.5G) offers 4.5 mA/cm² above the band gap of 2.65 eV, of which a film 500 nm thick on a mirror, with no reflection at its front, absorbs 2.4 by direct transitions. With only the radiative loss of a perfect absorber with that gap, a film's efficiency would be 5.1%.", "The remaining notes are on the crystal's structure and ground state.", "The crystal's relaxation moved far from the starting structure."]}, "run_times": {"this_property": ["HSE06 single point with band energies (12 atoms, 24 k-points, bands at 7 k-points): 25 s on 16 vCPUs (Intel Xeon).", "r²SCAN+rVV10 single point with independent-particle optics (12 atoms, 48 k-points, 24-point k-mesh for the optics, 127 bands, k·p interpolation between the k-points): 2.2 min on 4 vCPUs (Intel Xeon).", "r²SCAN+rVV10 single point with independent-particle optics (12 atoms, 48 k-points, 1 k-point for the optics, 34 empty bands): 79 s on 4 vCPUs (Intel Xeon).", "Together these used 21 vCPU-minutes."]}}